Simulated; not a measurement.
{"material": "amorphous In₆₈Zn₃₂ oxide", "family": "amorphous oxide semiconductors", "design": {"base": "In", "second": "Zn", "second_percent": 32, "third": null, "third_percent": 0, "fourth": null, "fourth_percent": 0}, "nominal_atomic_percent": {"In": 29.06, "O": 57.26, "Zn": 13.68}, "method": "One cell of this glass, which learned potentials quenched from the melt and DFT then relaxed. One cell's values scatter about the glass's. Springs kept the hot anions from pairing. So fast a quench leaves more disorder than a real glass has, and the composition may really crystallise or unmix. VASP then calculated the cells in r²SCAN+rVV10 at one k-point, without spin. A cell counts as relaxed if no force is over 0.15 eV/Å. A learned potential proposes how the ions follow a strain or a field, and directions in which it slides are pinned. That can leave one cell's modulus a fifth too high. The moduli are Voigt's averages, an upper bound. Neighbours are counted within 1.32 times the cation's usual distance to its three nearest anions, and their means are over the cations. The mean bond length averages each kind of bond's median. The formation energy is from the elements' crystals and molecules, whose runs had their own cutoff and k-meshes, with no correction. The electrons' responses are plain r²SCAN's. The spectrum is of independent electrons on a finer mesh, with the empty bands raised by HSE06's shift. Tauc's line is fitted where α is 30,000 to 200,000 per cm, and no gap is given where it ends well below the cells' lowest transitions. The index is at 633 nm, from ε∞ in a finite field, with that spectrum's dispersion.", "check_against_measurements": {"summary": "Against measurements on dense films and bulk glasses of oxides and oxynitrides, this method's mean error, and its root-mean-square error in a change, were: density 1% low and 5% (45 cases); Young's modulus 18% low and 21% (29 cases); index 1% high and 3% (34 cases); dielectric constant κ 3% low and 37% (76 cases); Tauc gap 13% low and 23% (31 cases, and 1 with no value). Over amorphous materials of all sorts, they were 1% high and 2% for 50 bond lengths, and 1% high and 13% for 53 coordination numbers. No formation energy or thermal conductivity was compared.", "properties": {"density": {"bar": "met", "least_change_taken_as_resolved": "12%"}, "Young's modulus": {"bar": "missed, with an error in a change of 21% (23% among films), against a bar of 11% and 64% for predicting no change", "least_change_taken_as_resolved": "26%"}, "refractive index": {"bar": "missed, with an error in a change of 4.1% among films, against a bar of 3.5% and 19% for predicting no change", "least_change_taken_as_resolved": "7%"}, "dielectric constant κ": {"bar": "missed, with an error in a change of 37% (45% among films), against a bar of 15% and 90% for predicting no change", "least_change_taken_as_resolved": "57%"}, "mean bond length": {"bar": "missed, with an error in a change of 2.7% among films, against a bar of 2% and 22% for predicting no change", "least_change_taken_as_resolved": "4%"}, "mean coordination number": {"bar": "missed, with an error in a change of 13% (15% among films), against a bar of 10% and 69% for predicting no change", "least_change_taken_as_resolved": "17%"}}}, "atoms_in_the_cell": {"In": 28, "O": 56, "Zn": 14}, "density_g_per_cm3": 6.468, "youngs_modulus_gpa": 96.36, "mean_coordination": 4.952, "mean_bond_length_angstrom": 2.103, "formation_energy_ev_per_atom": -1.71, "bulk_modulus_gpa": 101.422, "shear_modulus_gpa": 35.911, "failures": [], "structure_from_the_learned_potential": {"cubic_cell_side_angstrom": 10.924, "positions_angstrom": {"In": [[10.616, 5.075, 0.385], [3.516, 0.6, 7.884], [3.824, 1.224, 0.283], [4.308, 7.036, 6.636], [9.464, 2.134, 1.421], [6.664, 0.1, 10.366], [7.343, 8.079, 4.254], [0.431, 1.739, 6.332], [7.121, 8.306, 7.709], [8.528, 1.999, 4.988], [2.039, 6.588, 9.704], [1.123, 10.028, 0.729], [1.092, 2.786, 9.621], [6.335, 3.744, 10.524], [5.445, 0.388, 4.973], [7.815, 5.294, 2.471], [1.145, 6.35, 6.174], [2.687, 9.763, 5.365], [3.261, 3.985, 7.237], [4.922, 9.691, 2.168], [7.562, 7.574, 0.234], [4.159, 8.926, 10.033], [0.751, 4.009, 3.87], [10.214, 9.187, 5.352], [4.877, 6.321, 1.781], [4.078, 4.201, 4.156], [2.016, 7.419, 3.189], [6.23, 2.929, 7.326]], "O": [[2.755, 7.637, 5.422], [2.671, 5.963, 7.741], [3.068, 5.232, 2.553], [3.986, 7.923, 2.764], [5.674, 0.653, 1.27], [5.204, 7.73, 8.427], [0.206, 10.304, 9.825], [7.011, 2.307, 9.172], [1.45, 1.882, 4.349], [9.157, 6.316, 1.223], [3.821, 6.816, 10.789], [8.125, 1.392, 3.01], [8.144, 7.192, 9.114], [2.289, 4.412, 5.283], [3.209, 10.105, 0.771], [0.107, 8.229, 7.032], [5.936, 9.023, 0.239], [8.551, 0.918, 10.857], [4.724, 3.168, 0.72], [6.311, 5.783, 0.139], [4.799, 5.002, 6.01], [0.566, 6.207, 4.103], [7.626, 3.473, 1.35], [5.83, 4.956, 3.271], [4.431, 10.167, 6.468], [10.536, 3.848, 2.136], [2.39, 2.076, 1.593], [0.915, 8.088, 1.519], [6.506, 9.959, 3.609], [1.055, 9.443, 4.129], [10.133, 3.159, 10.382], [7.545, 3.788, 5.976], [2.42, 8.571, 9.022], [0.025, 6.599, 9.934], [8.299, 5.985, 4.411], [10.049, 0.407, 5.129], [7.001, 1.113, 6.163], [4.782, 0.024, 9.455], [10.162, 3.289, 5.163], [8.24, 9.213, 6.179], [2.528, 1.383, 9.595], [4.919, 2.25, 3.818], [6.802, 7.271, 2.319], [8.752, 9.199, 0.914], [9.197, 8.829, 3.553], [1.685, 10.911, 6.914], [5.118, 4.309, 8.699], [1.424, 3.05, 7.623], [10.706, 0.361, 1.809], [9.619, 1.446, 7.587], [3.758, 10.693, 3.763], [10.382, 5.573, 7.091], [1.74, 4.545, 10.639], [7.786, 10.059, 8.841], [6.273, 7.318, 5.906], [4.332, 2.205, 6.829]], "Zn": [[6.567, 5.365, 5.213], [8.328, 10.376, 2.545], [5.126, 6.073, 9.469], [9.325, 10.102, 10.212], [0.955, 9.538, 8.242], [8.96, 2.043, 9.247], [2.919, 3.909, 1.131], [9.988, 7.964, 1.994], [8.371, 0.027, 7.169], [9.225, 4.92, 5.8], [0.414, 0.396, 3.583], [9.889, 6.9, 8.362], [6.225, 2.288, 2.288], [3.054, 1.51, 3.283]]}}, "structure_relaxed_by_dft": {"cubic_cell_side_angstrom": 10.887, "positions_angstrom": {"In": [[10.577, 5.07, 0.374], [3.511, 0.572, 7.853], [3.811, 1.219, 0.283], [4.279, 7.027, 6.625], [9.429, 2.13, 1.412], [6.649, 0.108, 10.336], [7.325, 8.059, 4.244], [0.442, 1.751, 6.297], [7.086, 8.283, 7.68], [8.498, 1.991, 4.968], [2.019, 6.582, 9.686], [1.121, 9.982, 0.722], [1.071, 2.75, 9.596], [6.314, 3.725, 10.495], [5.438, 0.383, 4.961], [7.79, 5.273, 2.473], [1.134, 6.319, 6.157], [2.684, 9.722, 5.327], [3.244, 3.973, 7.236], [4.926, 9.647, 2.167], [7.54, 7.54, 0.229], [4.146, 8.898, 10.008], [0.761, 4.008, 3.841], [10.189, 9.159, 5.316], [4.854, 6.289, 1.783], [4.057, 4.179, 4.163], [2.005, 7.381, 3.175], [6.202, 2.912, 7.3]], "O": [[2.733, 7.602, 5.396], [2.658, 5.954, 7.733], [3.023, 5.211, 2.568], [3.975, 7.891, 2.771], [5.655, 0.656, 1.274], [5.182, 7.714, 8.411], [0.22, 10.312, 9.781], [6.972, 2.279, 9.146], [1.466, 1.89, 4.332], [9.115, 6.289, 1.214], [3.797, 6.8, 10.774], [8.103, 1.392, 2.996], [8.092, 7.138, 9.07], [2.266, 4.41, 5.287], [3.203, 10.066, 0.778], [0.102, 8.197, 6.999], [5.929, 8.997, 0.244], [8.527, 0.91, 10.824], [4.696, 3.165, 0.724], [6.284, 5.759, 0.139], [4.776, 4.987, 6.007], [0.532, 6.194, 4.086], [7.601, 3.465, 1.345], [5.8, 4.927, 3.26], [4.433, 10.097, 6.446], [10.497, 3.842, 2.124], [2.356, 2.061, 1.573], [0.931, 8.025, 1.479], [6.503, 9.935, 3.605], [1.057, 9.411, 4.081], [10.078, 3.162, 10.345], [7.516, 3.771, 5.954], [2.413, 8.559, 8.983], [0.008, 6.623, 9.914], [8.272, 5.971, 4.403], [10.023, 0.41, 5.105], [6.981, 1.108, 6.156], [4.778, 0.024, 9.42], [10.13, 3.282, 5.126], [8.224, 9.171, 6.157], [2.527, 1.375, 9.553], [4.904, 2.241, 3.82], [6.774, 7.25, 2.319], [8.734, 9.159, 0.897], [9.176, 8.788, 3.529], [1.685, 10.877, 6.863], [5.092, 4.28, 8.677], [1.41, 3.046, 7.608], [10.663, 0.359, 1.788], [9.609, 1.445, 7.56], [3.759, 10.651, 3.746], [10.353, 5.529, 7.093], [1.72, 4.533, 10.587], [7.764, 10.014, 8.81], [6.238, 7.304, 5.887], [4.306, 2.185, 6.797]], "Zn": [[6.538, 5.358, 5.212], [8.325, 10.341, 2.517], [5.098, 6.052, 9.44], [9.304, 10.057, 10.159], [0.944, 9.523, 8.197], [8.925, 2.037, 9.209], [2.895, 3.904, 1.124], [9.969, 7.92, 1.983], [8.364, 0.02, 7.146], [9.194, 4.903, 5.786], [0.424, 0.409, 3.554], [9.847, 6.89, 8.329], [6.208, 2.284, 2.292], [3.055, 1.497, 3.257]]}}, "run_times": ["melt and quench on the learned potential PET-MAD-S 1.6 (with VASP's single points, to correct its pressure), 6 runs (98 to 103 atoms): 2,182 to 6,066 s each on 16 vCPUs (AMD EPYC, Intel Xeon).", "r²SCAN+rVV10 relaxation in VASP, 6 runs (98 to 103 atoms): 899 to 7,197 s each on 16 vCPUs (AMD EPYC, Intel Xeon).", "r²SCAN response to a field in VASP, 4 runs (103 atoms): 1,776 to 3,924 s each on 16 vCPUs (AMD EPYC, Intel Xeon).", "r²SCAN response to a field in VASP (again, by damped steps, as the Born charges had missed their sum rule) (103 atoms): 3,317 s on 16 vCPUs (Intel Xeon).", "r²SCAN+rVV10 force constants in VASP, 4 runs (103 atoms): 1,547 to 2,312 s each on 16 vCPUs (AMD EPYC, Intel Xeon).", "r²SCAN+rVV10 elastic constants in VASP, 6 runs (98 to 103 atoms): 2,473 to 5,009 s each on 16 vCPUs (AMD EPYC, Intel Xeon).", "HSE06 levels in VASP, 4 runs (103 atoms): 259 to 502 s each on 16 vCPUs (AMD EPYC, Intel Xeon).", "r²SCAN optical spectrum in VASP, 4 runs (103 atoms): 1,216 to 3,380 s each on 16 vCPUs (AMD EPYC, Intel Xeon)."]}